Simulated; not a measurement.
{"formula": "AgSc(SeO4)2", "space_group": "R-3", "property": "effective masses", "method": {"name": "r²SCAN without spin–orbit coupling or phonons, as the bare bands' conductivity masses, averaged over each edge's carriers at 300 K", "program": "The DFT code and BoltzTraP2 26.3.1", "known_error": "We have no test on bands as narrow as its holes', whose masses depend strongly on the functional, and whose real carriers often hop as small polarons, while in our tests the electrons' masses of 12 semiconductors were 8% off HSE06's."}, "notes": ["A carrier's mass is the harmonic mean over directions.", "The distance to the next band is the least at one k-point, among the states within 0.1 eV of the edge.", "Values are capped at 50 mₑ. A heavier mass is only rough, and the interpolation's noise can make it far too light.", "Coordinates of k are in the reciprocal axes of the conventional cell.", "The remaining notes are on the crystal's structure and ground state.", "r²SCAN puts Cu's and Ag's filled d levels too high, so such a compound's gap is typically 0.8 to 1.5 eV too narrow, and can close."], "structure": {"cell": {"a": 5.018, "c": 21.956}, "sites": [["Ag", "3a", 0, 0, 0], ["Sc", "3b", 0, 0, 0.5], ["Se", "6c", 0, 0, 0.2497], ["O", "6c", 0, 0, 0.3233], ["O", "18f", 0.0179, 0.3642, 0.8902]], "relaxed_in": "r²SCAN", "starting_structure": "a calculated one from the Alexandria database"}, "values": {"electron_mass_mₑ": 0.52, "electron_masses_by_direction_mₑ": {"in the ab plane": 0.49, "along c": 0.58}, "electron_density_of_states_mass_mₑ": 0.51, "effective_density_of_conduction_states_at_300_K_per_cm3": 9e+18, "conduction_bottom_at": "Γ", "distance_to_the_next_conduction_band_eV": 1.65, "hole_mass_mₑ": 4.1, "hole_masses_by_direction_mₑ": {"in the ab plane": 2.8, "along c": "over 50"}, "hole_density_of_states_mass_mₑ": 13, "effective_density_of_valence_states_at_300_K_per_cm3": 1.1e+21, "valence_top_at": "zone-boundary point k = (0.5, 0, 0.5)", "distance_to_the_next_valence_band_eV": 0.0}, "ground_state": {"method": "r²SCAN", "program": "dft", "energy_above_hull_meV_per_atom": 43, "magnetic_order": "none"}, "notes_on_the_results": {"notes": ["Holes, whose edge lies at the zone-boundary point k = (0.5, 0, 0.5): 2.77 mₑ in the ab plane and 62 along c, with a harmonic mean of 4.07. Their density-of-states mass, with all bands and valleys, is 12.6 mₑ. At the edge's own wavevector, the next band lies 0.25 eV lower. Among the states within 0.1 eV of the edge, that vertical distance falls to zero."]}, "run_times": {"this_property": ["r²SCAN single point with band energies (12 atoms, 81 k-points, bands at 56 k-points): 6 s on 4 vCPUs (AMD EPYC).", "r²SCAN single point with band energies, 4 runs (12 atoms, 81 k-points): from 6 s (bands at 320 k-points) to 13 s (bands at 302 k-points) on 16 vCPUs, summing to 38 s.", "BoltzTraP2, band interpolation and Boltzmann transport (12 atoms, 4 bands, 583 irreducible k-points): 8 s on 4 vCPUs (AMD EPYC).", "Together these used 11 vCPU-minutes."]}}